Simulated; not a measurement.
{"formula": "TiNbMo2", "space_group": "Fm-3m", "property": "plasma frequency and Fermi velocity", "method": {"name": "r²SCAN", "program": "The DFT code and BoltzTraP2 26.3.1", "known_error": "In our tests on 28 metals, its plasma frequencies missed the measured ones by 13% in the median and were mostly too high, most of all in the magnets Fe and FeSn, at 1.7 and 2.6 times the measured."}, "notes": ["BoltzTraP2 interpolated the bands from 120 irreducible k-points. The sums over the Fermi surface are at 300 K, without spin–orbit coupling. The plasma frequency is Drude's, unscreened. All electrons are taken to have one mean free path λ, which isn't calculated. Correlations that make electrons heavier are left out."], "structure": {"cell": {"a": 6.373}, "sites": [["Ti", "4a", 0, 0, 0], ["Nb", "4b", 0.5, 0.5, 0.5], ["Mo", "8c", 0.25, 0.25, 0.25]], "relaxed_in": "r²SCAN", "starting_structure": "a calculated one from the Alexandria database"}, "values": {"plasma_frequency_eV": 7.7, "rms_fermi_velocity_1e5_m_per_s": 5.67, "resistivity_times_mean_free_path_1e-16_ohm_m2": 5.22}, "ground_state": {"method": "r²SCAN", "program": "dft", "energy_above_hull_meV_per_atom": 48, "magnetic_order": "none"}, "notes_on_the_results": {"notes": ["On their own k-mesh, these sums have 1.14 states per eV and atom at the Fermi level."]}, "run_times": {"this_property": ["r²SCAN single point with band energies, 3 runs (4 atoms, 9×9×9 k-mesh): from 6 s (bands at 47 k-points) to 12 s (bands at 320 k-points) on 4 vCPUs (AMD EPYC), summing to 25 s.", "BoltzTraP2, band interpolation and Boltzmann transport, 2 runs (4 atoms, 5 bands): 11 s (47 irreducible k-points) and 13 s (120 irreducible k-points) on 4 vCPUs (AMD EPYC).", "Together these used 3.3 vCPU-minutes."]}}